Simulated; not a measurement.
{"material": "Ti2GeC", "space_group": "P6_3/mmc (194)", "method": "Plane-wave PAW DFT in our DFT code, on a perfect, fully ordered crystal, which may really be disordered, or stable only at another pressure or temperature. The main method, r²SCAN, relaxed it at 0 K within its space group, and searched its primitive cell for a lower electronic or magnetic state. Its Fermi surface is in r²SCAN, PBEsol, LAK (the meta-GGA of Lebeda, Aschebrock and Kümmel), HSE06 and r²SCAN with spin–orbit coupling, all from that structure and any moments, with no further search. Spin–orbit coupling is left out unless it's named. The interpolated bands were cut into sheets at a row of energies, for a thermal mean at 295 K, and Chambers's formula was summed over the electrons' semiclassical orbits on them, without magnetic breakdown. Except in any section on phonons, the scattering isn't calculated. Every state is assumed to have either the same mean free path λ or the same relaxation time, whose size then cancels from the weak-field Hall coefficient. In PBEsol and r²SCAN with spin–orbit coupling the sheets are the program's coarser ones, since the run with the usual ones failed. The Hall tensors for assumed scattering in PBEsol and r²SCAN with spin–orbit coupling, at 295 K, and any bands' parts of them, come instead from further runs, in which our own code summed the weak-field limit of Chambers's formula over the sheets' triangles, with no orbits. Those sheets were cut at the usual accuracy, though in PBEsol and r²SCAN with spin–orbit coupling without the program's optional refinement.", "definitions": "The Hall tensor R is that of E = (R B) × J, and is negative for electrons. Its mean is a third of its trace. The Hall density is 1/|eR|, from that mean, and counts the carriers only for a single round pocket. ρλ is the resistivity times an equal path, and its mean is that of the mean conductivity. The Hall mobility is the size of the mean R over the mean resistivity, so in an anisotropic metal it mixes directions. It's left out where the anisotropy is extreme, or puts it above the mobility for every choice of axes. The ballistic conductance is per area of the named plane. x lies along a, y in the plane of a and b, and z at right angles to both.", "tests": "Our tests, as shares of a Hall tensor's largest component (or of 0.5e-10 m³/C, if that is more), for assumed scattering: in the main method, finer meshes and sheets moved about 4,000 metals' tensors at 0 K by a median 0.3%, about one in 100 by over 10%, and the worst by 56%. Our own sum over the triangles stands in for the orbits where the usual sheets failed, where ρλ differs over tenfold between directions, or where the tensors at 0 and 295 K lie very far apart. In PBEsol, VASP with BoltzTraP2 repeated 131 cells of up to 8 atoms within a median 2.5% for equal paths and 5% for equal times, though a tenth were over about 20% off, and the worst 73%. The finer settings moved the mean transverse magnetoresistance at 100 T nm by a median 0.3% of itself and up to 20%, where it's over 0.001%. HSE06's k-mesh is twice as coarse as the others', and neither it nor the phonons' meshes were tested.", "lab_check": "Our Hall coefficients missed their lab check, which was fixed beforehand for equal paths. In 15 nonmagnetic compounds at room temperature, two of them silicides and none an aluminide, the main method's differed from the measured ones by a median 59%, with one sign wrong, and 5 of 14 elements' signs were wrong too. For equal times the compounds' differed by 57%, with no sign wrong. With the phonons' own scattering they differed by 39%, with no sign wrong, in the 14 that gave a value. Most of the measurements are of films or were read off figures, and three doubtful ones were left out. Other studies of three of our worst misses, which we looked for only afterwards, differ from those used by up to tenfold and lie nearer to ours, so these figures may overstate our errors up to twofold.", "series": ["Crystals in P6_3/mmc with 2 C, 4 Ti and 2 X in the primitive cell: Hall coefficients"], "doubts": ["Some of these results are doubtful; see the notes after them."], "with_the_phonons'_scattering": {"method": "The linearised Boltzmann equation was solved at 295 K, at each functional's own 0 K lattice and without spin–orbit coupling, with harmonic phonons and their couplings from density-functional perturbation theory. It leaves out thermal expansion, anharmonicity, defects and all other scattering. The mean free path is ρλ over the resistivity, averaged over three axes.", "by_method": {"r²SCAN": {"Hall_coefficient_1e-10_m3_C": {"field along a": -1.71, "field along c": 0.131, "mean": -1.1}, "resistivity_uohm_cm": {"along a": 17.0, "along c": 22.6, "mean": 18.5}, "mean_free_path_nm": 6.75, "Hall_mobility_cm2_V_s": 5.9, "cell_lengths_A": [3.084, 3.084, 12.911]}}, "the_resistivity's_lab_check": "This method missed its lab check. At room temperature the main method differed from the measured phonon-limited resistivities of 10 compounds by a factor of 1.6 on average (7 too low). Studies of one compound can differ by 70%. It differed from 16 less certain values, most of which include defects' resistance, by a factor of 1.9 on average (15 too low)."}, "Hall_coefficient_at_295_K_for_assumed_scattering_1e-10_m3_C": {"r²SCAN": {"equal_mean_free_paths": {"field along a": -1.61, "field along c": -2.02, "mean": -1.75}, "equal_relaxation_times": {"field along a": -3.77, "field along c": -1.1, "mean": -2.88}}, "PBEsol": {"equal_mean_free_paths": {"field along a": -1.54, "field along c": -2.29, "mean": -1.79}, "equal_relaxation_times": {"field along a": -3.81, "field along c": -1.23, "mean": -2.95}}, "LAK": {"equal_mean_free_paths": {"field along a": -1.54, "field along c": -1.97, "mean": -1.68}, "equal_relaxation_times": {"field along a": -3.67, "field along c": -1.05, "mean": -2.8}}, "HSE06": {"equal_mean_free_paths": {"field along a": -1.66, "field along c": -1.88, "mean": -1.73}, "equal_relaxation_times": {"field along a": -3.42, "field along c": -0.939, "mean": -2.6}}, "r²SCAN with spin–orbit coupling": {"equal_mean_free_paths": {"field along a": -1.62, "field along c": -2.01, "mean": -1.75}, "equal_relaxation_times": {"field along a": -3.95, "field along c": -1.1, "mean": -3.0}}}, "its_mean_for_equal_paths": {"sign": "All 5 methods with a value have it negative, though they share that assumption.", "range_across_methods_1e-10_m3_C": 0.11, "as_percent_of_their_mean_size": 6.3}, "from_that_mean": {"r²SCAN": {"sign": "as of electrons", "Hall_density_1e22_per_cm3": 3.58, "Hall_density_per_atom": 0.476, "Hall_mobility_for_each_nm_of_path_cm2_V_s": 1.39}, "PBEsol": {"sign": "as of electrons", "Hall_density_1e22_per_cm3": 3.48, "Hall_density_per_atom": 0.463, "Hall_mobility_for_each_nm_of_path_cm2_V_s": 1.41}, "LAK": {"sign": "as of electrons", "Hall_density_1e22_per_cm3": 3.71, "Hall_density_per_atom": 0.493, "Hall_mobility_for_each_nm_of_path_cm2_V_s": 1.35}, "HSE06": {"sign": "as of electrons", "Hall_density_1e22_per_cm3": 3.61, "Hall_density_per_atom": 0.479, "Hall_mobility_for_each_nm_of_path_cm2_V_s": 1.39}, "r²SCAN with spin–orbit coupling": {"sign": "as of electrons", "Hall_density_1e22_per_cm3": 3.57, "Hall_density_per_atom": 0.475, "Hall_mobility_for_each_nm_of_path_cm2_V_s": 1.38}}, "by_band_in_r²SCAN_for_equal_paths": {"about": "The bands near the Fermi level, upwards in energy, but for those with next to no part. Two that a screw axis sticks together on a face of the zone count as one.", "bands": [{"percent_of_the_conductivity": 15.5, "part_of_the_mean_Hall_coefficient_1e-10_m3_C": 0.485}, {"percent_of_the_conductivity": 24.7, "part_of_the_mean_Hall_coefficient_1e-10_m3_C": 0.676}, {"percent_of_the_conductivity": 59.8, "part_of_the_mean_Hall_coefficient_1e-10_m3_C": -2.9}]}, "magnetoresistance": {"about": "The rise of the resistivity in a field, in % and to no finer than 0.001, for equal paths. It depends only on the field times the path. A mean is over fields and currents along x, y and z. These values have no lab check.", "transverse_mean": {"r²SCAN": {"100 T nm": 0.81, "1000 T nm": 22.0}, "PBEsol": {"100 T nm": 0.94, "1000 T nm": 23.0}, "LAK": {"100 T nm": 0.78, "1000 T nm": 21.0}, "HSE06": {"100 T nm": 0.73, "1000 T nm": 21.0}, "r²SCAN with spin–orbit coupling": {"100 T nm": 3.3, "1000 T nm": 58.0}}, "longitudinal_mean": {"r²SCAN": {"100 T nm": 0.25, "1000 T nm": 6.2}, "PBEsol": {"100 T nm": 0.29, "1000 T nm": 6.6}, "LAK": {"100 T nm": 0.24, "1000 T nm": 5.9}, "HSE06": {"100 T nm": 0.24, "1000 T nm": 5.8}, "r²SCAN with spin–orbit coupling": {"100 T nm": 0.27, "1000 T nm": 4.4}}, "in_r²SCAN_at_100_T_nm": {"field along x": {"current along x": 0.27, "current along y": 0.45, "current along z": 0.75}, "field along y": {"current along x": 0.45, "current along y": 0.26, "current along z": 0.76}, "field along z": {"current along x": 1.2, "current along y": 1.2, "current along z": 0.24}}}, "Fermi_surface": {"r²SCAN": {"rho_lambda_1e-16_ohm_m2": {"along a": 11.5, "along c": 15.4, "mean": 12.5}, "mean_speed_1e5_m_s": 5.61, "ballistic_conductance_1e15_S_m2": {"(0001)": 0.481, "(10-10)": 0.609, "(11-20)": 0.613, "(10-11)": 0.619}}, "PBEsol": {"rho_lambda_1e-16_ohm_m2": {"along a": 11.9, "along c": 14.8, "mean": 12.7}, "mean_speed_1e5_m_s": 5.32, "ballistic_conductance_1e15_S_m2": {"(0001)": 0.487, "(10-10)": 0.589, "(11-20)": 0.593, "(10-11)": 0.601}}, "LAK": {"rho_lambda_1e-16_ohm_m2": {"along a": 11.4, "along c": 15.2, "mean": 12.4}, "mean_speed_1e5_m_s": 5.83, "ballistic_conductance_1e15_S_m2": {"(0001)": 0.486, "(10-10)": 0.612, "(11-20)": 0.616, "(10-11)": 0.622}}, "HSE06": {"rho_lambda_1e-16_ohm_m2": {"along a": 11.2, "along c": 15.9, "mean": 12.4}, "mean_speed_1e5_m_s": 6.79, "ballistic_conductance_1e15_S_m2": {"(0001)": 0.47, "(10-10)": 0.618, "(11-20)": 0.622, "(10-11)": 0.629}}, "r²SCAN with spin–orbit coupling": {"rho_lambda_1e-16_ohm_m2": {"along a": 11.4, "along c": 16.4, "mean": 12.7}, "mean_speed_1e5_m_s": 5.54, "ballistic_conductance_1e15_S_m2": {"(0001)": 0.458, "(10-10)": 0.609, "(11-20)": 0.613, "(10-11)": 0.616}}}, "at_0_K": {"Hall_coefficient_1e-10_m3_C": {"r²SCAN": {"equal_mean_free_paths": {"field along a": -1.68, "field along c": -1.99, "mean": -1.78}, "equal_relaxation_times": {"field along a": -3.77, "field along c": -1.15, "mean": -2.9}}}, "largest_change_of_a_component_with_finer_meshes_and_sheets_in_r²SCAN": {"equal_mean_free_paths": {"1e-10_m3_C": 0.003, "percent_of_the_largest_component": 0.1}, "equal_relaxation_times": {"1e-10_m3_C": 0.004, "percent_of_the_largest_component": 0.1}}}, "copper_calculated_likewise": {"Hall_coefficient_at_295_K_1e-10_m3_C": {"with_the_phonons'_scattering": {"r²SCAN": -0.399, "PBEsol": -0.389, "RPBE": -0.477}, "equal_mean_free_paths": {"r²SCAN": -0.357, "PBEsol": -0.358, "LAK": -0.35, "HSE06": -0.375}, "equal_relaxation_times": {"r²SCAN": -0.452, "PBEsol": -0.453, "LAK": -0.444, "HSE06": -0.472}}, "transverse_magnetoresistance_at_100_T_nm_percent": {"r²SCAN": 0.027, "PBEsol": 0.027, "LAK": 0.027, "HSE06": 0.028}}, "structure_in_r²SCAN": {"conventional_cell": {"lengths_A": [3.0842, 3.0842, 12.911], "angles_deg": [90.0, 90.0, 120.0]}, "primitive_vectors_A": [[3.0842, 0.0, 0.0], [-1.5421, 2.671, 0.0], [0.0, 0.0, 12.911]], "fractional_sites": [["Ti", 0.3333, 0.6667, 0.5892], ["Ti", 0.6667, 0.3333, 0.0892], ["Ti", 0.6667, 0.3333, 0.4108], ["Ti", 0.3333, 0.6667, 0.9108], ["Ge", 0.3333, 0.6667, 0.25], ["Ge", 0.6667, 0.3333, 0.75], ["C", 0.0, 0.0, 0.0], ["C", 0.0, 0.0, 0.5]]}, "notes_on_the_results": {"doubts": ["For a field along at least one axis, the Hall coefficient's sign depends on the scattering."]}, "run_times": ["r²SCAN relaxation of the crystal, with a search for lower electronic states, in our DFT code (8 atoms): 92 s on 32 vCPUs (Intel Xeon).", "r²SCAN Fermi sheets at 295 K, with their orbits in a magnetic field, in our DFT code (8 atoms): 645 s on 16 vCPUs (Intel Xeon).", "r²SCAN Fermi sheets at 0 K, with their orbits in a magnetic field, in our DFT code, 2 runs (8 atoms): 29 to 42 s each on 16 vCPUs (AMD EPYC, Intel Xeon).", "PBEsol Fermi sheets at 295 K, with their orbits in a magnetic field, in our DFT code, in which at least one calculation stopped for want of memory: 72 s on 16 vCPUs (Intel Xeon).", "PBEsol Fermi sheets at 295 K, with their orbits in a magnetic field, in our DFT code (8 atoms): 39 s on 16 vCPUs (Intel Xeon).", "LAK Fermi sheets at 295 K, with their orbits in a magnetic field, in our DFT code (8 atoms): 136 s on 16 vCPUs (AMD EPYC).", "HSE06 Fermi sheets at 295 K, with their orbits in a magnetic field, in our DFT code (8 atoms): 229 s on 16 vCPUs (Intel Xeon).", "r²SCAN with spin–orbit coupling Fermi sheets at 295 K, with their orbits in a magnetic field, in our DFT code, in which at least one calculation stopped for want of memory: 90 s on 16 vCPUs (AMD EPYC).", "r²SCAN with spin–orbit coupling Fermi sheets at 295 K, with their orbits in a magnetic field, in our DFT code (8 atoms): 52 s on 16 vCPUs (AMD EPYC).", "r²SCAN phonons and their Hall coefficient, in our DFT code (8 atoms): 1,032 s on 32 vCPUs (AMD EPYC).", "PBEsol Fermi sheets at 295 K, for the sum over their triangles, in our DFT code (8 atoms): 18 s on 16 vCPUs (Intel Xeon).", "r²SCAN with spin–orbit coupling Fermi sheets at 295 K, for the sum over their triangles, in our DFT code (8 atoms): 72 s on 16 vCPUs (AMD EPYC)."]}